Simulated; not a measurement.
{"formula": "CaHI2", "space_group": "C2/m", "property": "refractive index and optical absorption", "method": {"name": "r²SCAN+rVV10 by independent particles, moved to HSE06's gap, without excitons, local fields, phonons or spin–orbit coupling", "program": "dft", "known_error": "In our tests on 54 crystals with direct gaps over 1.2 eV, it missed the refractive index measured below the gap by 3% on average, while Abbe numbers were about a quarter too high, and absorption near the edge was often only half the measured."}, "notes": ["Local fields would lower the index and the absorption most for light polarised perpendicular to its layers. In our tests on four layered semiconductors, that index less the one within the layers was 0.2 to 0.6 too high, so a large birefringence may be half the real one, and a small one many times too small or of the wrong sign. If p, d or f levels of I form a band edge, spin–orbit coupling mixes them, which can brighten a weak or forbidden transition, though not one that parity forbids.", "The onsets rest on HSE06's gap, which is too narrow in such halides, and leave out excitons, which lower a real edge and so take back part of that error. In our tests on five, that gap lay from 1.5 eV under the measured edge of absorption to 0.3 above it.", "The remaining notes are on the crystal's structure and ground state.", "The gap of a halide in r²SCAN+rVV10 is typically 25 to 35% too narrow, by our tests.", "With spin–orbit coupling a gap in r²SCAN+rVV10 is usually too narrow, so it needn't be nearer the real one than the gap without."], "caution": "Some of these results are doubtful; see the notes after them.", "values": {"refractive_index_at_long_wavelengths": 1.86, "electronic_permittivity": 3.47, "refractive_index_at_589_nm": 1.91, "refractive_index_at_589_nm_by_polarisation": {"nearly perpendicular to the bc plane": 1.88, "along b": 1.92, "at 7° from c": 1.93}, "birefringence_at_long_wavelengths": 0.042, "birefringence_at_589_nm": 0.047, "abbe_number": 26, "onset_of_direct_absorption_at_1_per_μm_eV": 5.46, "onset_above_band_gap_eV": 0.47, "onset_of_direct_absorption_at_10_per_μm_eV": 5.61, "direct_absorption_at_589_nm_per_μm": 0, "efficiency_of_an_ideal_solar_cell_0.5_μm_thick_by_direct_absorption_percent": 0.0}, "structure": {"cell": {"a": 16.951, "b": 4.508, "c": 7.828, "beta": 116.6}, "sites": [["Ca", "4i", 0.2448, 1, 0.2453], ["H", "4i", 0.0011, 1, 0.9537], ["I", "4i", 0.1361, 1, 0.7973], ["I", "4i", 0.3665, 1, 0.6868]], "relaxed_in": "r²SCAN+rVV10", "starting_structure": "a calculated one from the Alexandria database"}, "ground_state": {"method": "r²SCAN+rVV10", "program": "dft", "energy_above_hull_meV_per_atom": 20, "magnetic_order": "none"}, "notes_on_the_results": {"notes": ["Every transition is moved up by 0.69 eV, which makes the least direct gap 5.02 eV, as in HSE06. The band gap in HSE06 is 4.98 eV, and without phonons nothing is absorbed between the two.", "The transition across r²SCAN+rVV10's least direct gap, at Γ, is forbidden or nearly so: its Kane energy 2|p|²/m is under 0.01 eV. The first transition at that point whose mean Kane energy is 1 eV or more lies 0.58 eV higher.", "Direct absorption that is under 1 per μm, but can still matter in a thick piece, begins at the least direct gap of 5.02 eV.", "The polarisations' onsets lie close together: their spread, from where one reaches 1 per μm to where all do, is 0.04 eV.", "Up to 12 eV, the mean ε₂, smoothed by 0.1 eV, has peaks of 5.3 at 5.9 eV and 6.5 at 7.2 eV.", "Spin–orbit coupling, which is left out, narrows the least direct gap by 0.36 eV, and may move the onsets by as much.", "The remaining notes are on the crystal's structure and ground state.", "The crystal's relaxation moved far from the starting structure.", "The crystal's relaxation began in space group P-1 with 8 atoms in the primitive cell, and ended within 0.03 Å of the higher symmetry of space group C2/m."]}, "run_times": {"this_property": ["HSE06 single point with band energies (8 atoms, 24 k-points, bands at 5 k-points): 13 s on 16 vCPUs (AMD EPYC).", "r²SCAN+rVV10 single point with independent-particle optics (8 atoms, 72 k-points, 36-point k-mesh for the optics, 102 bands, k·p interpolation between the k-points): 47 s on 4 vCPUs (AMD EPYC).", "r²SCAN+rVV10 single point with independent-particle optics (8 atoms, 72 k-points, 1 k-point for the optics, 33 empty bands): 24 s on 4 vCPUs (AMD EPYC).", "Together these used 8.2 vCPU-minutes."]}}